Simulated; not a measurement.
{"formula": "Lu6CoBr10", "space_group": "P-1", "property": "relaxed structure and formation energy", "method": {"name": "r²SCAN+rVV10", "program": "dft"}, "notes": ["A learned potential took the relaxation's first steps, and DFT finished it. No distortion of lower symmetry was looked for, except any that an order of spins or orbitals brings, so the crystal may be unstable against one.", "The hull is built from a list of measured and predicted phases of these elements, in the same method. Most of those were relaxed by a learned potential and then loosely by DFT, which in a few left the potential's cell as it was.", "In our tests the cohesive energies of 22 transition metals missed by 0.4 eV per atom on average, and a compound carries its elements' errors in proportion.", "A label such as Lu1 counts that element's sites, in the structure's order.", "Our list of phases has no other structure of this formula, so none was compared.", "r²SCAN+rVV10 can choose the wrong magnetic order, or give one to a crystal that really has none."], "caution": "Some of these results are doubtful; see the notes after them.", "values": {"formation_energy_eV_per_atom": -1.668, "energy_above_hull_meV_per_atom": 7, "cohesive_energy_eV_per_atom": 4.45, "band_gap_eV": 0.24, "gap_is_direct": false, "least_direct_gap_eV": 0.29, "density_g_per_cm3": 6.54, "volume_Å3_per_atom": 28.49, "magnetic_order": "ferromagnetic", "kind_of_order_is_decided_in_this_method": false, "net_moment_μB_per_formula_unit": 1.0, "dimensions_of_bonding": 3, "is_polar": false, "nearest_neighbours_Å": {"Lu–Co": 2.44, "Lu–Br": 2.73}, "neighbours": {"Lu1, Lu2 and Lu3": "1 Co at 2.44 to 2.55 Å, 5 Br at 2.73 to 2.97 Å and 4 Lu at 3.46 to 3.64 Å", "Co": "6 Lu (2 at 2.44, 2 at 2.53 and 2 at 2.55 Å) [octahedron]", "Br1, Br2 and Br3": "3 Lu at 2.84 to 2.97 Å", "Br4": "2 Lu at 2.73 and 2.77 Å (78° apart)", "Br5": "4 Lu (1 at 2.92, 1 at 2.93 and 2 at 2.94 Å)"}, "lowest_mixture_of_other_formulas": [{"formula": "Lu7CoBr12", "space_group": "R-3", "share_of_atoms": 0.963, "formation_energy_eV_per_atom": -1.704, "structure_is_by_analogy": true}, {"formula": "LuCoBr", "space_group": "P-3m1", "share_of_atoms": 0.032, "formation_energy_eV_per_atom": -1.067, "structure_is_from": "Alexandria"}, {"formula": "Lu", "share_of_atoms": 0.005}], "energy_above_that_mixture_meV_per_atom": 7}, "structure": {"cell": {"a": 7.051, "b": 8.714, "c": 8.835, "alpha": 108.14, "beta": 97.22, "gamma": 105.37}, "sites": [["Lu", "2i", 0.0288, 0.7136, 0.9145], ["Lu", "2i", 0.1183, 0.0433, 0.7531], ["Lu", "2i", 0.3596, 0.1336, 0.1749], ["Co", "1a", 0, 0, 0], ["Br", "2i", 0.0878, 0.3755, 0.8202], ["Br", "2i", 0.2104, 0.7347, 0.6465], ["Br", "2i", 0.2646, 0.0912, 0.4681], ["Br", "2i", 0.3571, 0.462, 0.2779], ["Br", "2i", 0.4498, 0.8133, 0.0905]], "relaxed_in": "r²SCAN+rVV10", "before_relaxation": {"source": "a guess, made by putting other elements into another crystal's structure, and relaxing or resizing it with learned potentials", "space_group": "P-1", "cell": {"a": 7.102, "b": 8.829, "c": 8.869, "alpha": 107.58, "beta": 96.87, "gamma": 105}, "sites": [["Lu", "2i", 0.0339, 0.7124, 0.9119], ["Lu", "2i", 0.1197, 0.0456, 0.7613], ["Lu", "2i", 0.3471, 0.1309, 0.173], ["Co", "1a", 0, 0, 0], ["Br", "2i", 0.0903, 0.3749, 0.8248], ["Br", "2i", 0.2265, 0.7455, 0.6536], ["Br", "2i", 0.2527, 0.0882, 0.4631], ["Br", "2i", 0.3441, 0.4551, 0.2791], ["Br", "2i", 0.4542, 0.8168, 0.0895]]}}, "notes_on_the_results": {"notes": ["Through its 5 Br, Lu1 shares edges with 2 Lu, and corners with 6 Lu (Lu–Br–Lu 76 to 174°). Through its 5 Br, Lu2 shares edges with 2 Lu, and corners with 7 Lu (Lu–Br–Lu 76 to 174°). Through its 5 Br, Lu3 shares edges with 3 Lu, and corners with 5 Lu (Lu–Br–Lu 76 to 173°). That count leaves out Co.", "The formation energy is relative to hcp Lu (ferromagnetic in r²SCAN+rVV10, unlike the real metal; the moments lower that metal by about 25 meV per Lu atom), ferromagnetic fcc Co (lower in r²SCAN+rVV10 than its usual form) and solid Br₂.", "The magnetic order is undecided, since the lowest states are too close to rank with confidence.", "The gap depends on the order: in r²SCAN+rVV10 and on the same k-points, another state, with opposed spins and no net moment, has a gap that is 0.12 eV wider.", "The band gap is indirect, from a point near k = (0.43, −0.17, 0) to a point near k = (−0.25, 0.27, 0.13). At their nearest, the two edges' k-points lie 0.26 Å⁻¹ apart. Both edges of the gap belong to the minority spin. The least direct gap within one spin lies at a point near k = (−0.34, 0.19, 0.01). Here k is in the reciprocal axes of the conventional cell.", "In r²SCAN+rVV10, a gap as narrow as this crystal's is often half the real one, or less."], "on_the_method": {"known_error": "On compounds with a large volume per atom in our tests, it missed measured formation enthalpies by 0.06 eV per atom and volumes by 1.7% on average. Its competing phases and elements may have used any of our builds. Put on one zero, their energies agreed within 0.13 meV per atom in nine of ten, but about one magnetic run in fifty ended in another state."}}, "run_times": {"relaxation_and_ground_state": ["The learned potential PET-OMat, first guess at the structure, which DFT may not use (17 atoms): 9 s on 4 vCPUs (AMD EPYC).", "r²SCAN+rVV10 single point, 27 runs: from 7 s (17 atoms, 36 k-points, light settings) to 78 s (17 atoms, 96 k-points, spin-polarised) on 16 vCPUs, summing to 14 min.", "r²SCAN+rVV10 relaxation (17 atoms, 96 k-points, spin-polarised, 7 steps): 2.6 min on 16 vCPUs (Intel Xeon).", "r²SCAN+rVV10 single point with band energies, 3 runs (17 atoms, 96 k-points, spin-polarised): from 79 s (bands at 30 k-points) to 2.5 min (bands at 75 k-points) on 16 vCPUs (Intel Xeon), summing to 5.6 min.", "Together these used 6.0 vCPU-hours."]}}